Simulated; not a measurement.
{"title": "an adsorbed Pt atom taking O from the terrace, and leaving as PtO, on Pt(111) with 1 O on the cell's terrace", "sort": "a metal adatom's uptake of a ligand, and its desorption", "process": "chemical etching, by neutral molecules or atoms in a vacuum, with no ions, light or solvent", "equation": "*Pt + *O → PtO(g)", "notation": "A star marks an atom or group that is bound to the metal, and (g) one molecule in the gas. The adatom is written with every ligand that touches it, whether or not that also touches the terrace.", "surface": "Pt(111), with one Pt adatom as *Pt, and 1 further O on the terrace in each cell (0.9 per nm²). A learned potential relaxed 240 arrangements, and DFT 3 of the lowest that have just those ligands on the adatom, a further O near it and a whole terrace. The lowest that kept those ligands and the terrace in DFT began the search for paths. But the energies count from a form that r²SCAN+rVV10 puts about 0.18 eV lower. It came from a later check, which compared the minima that DFT had already met with any new ones that a learned potential proposed and DFT relaxed, with the further O at any distance. Another may be lower still.", "series": [{"series": "A metal's adatom takes a ligand from the terrace and desorbs (the element that it takes: O; the atoms of that element that it already has: 0; its other ligands, which are O atoms: 0; the atoms of that element on the cell's terrace: 1)", "what_changes": "the metal and its face", "here": "Pt on Pt(111)"}, {"series": "A metal's adatom takes a ligand from the terrace and desorbs (the metal and its face: Pt on Pt(111); the atoms of that element that it already has: 0; its other ligands, which are O atoms: 0; the atoms of that element on the cell's terrace: 1)", "what_changes": "the element that it takes", "here": "O"}, {"series": "A metal's adatom takes a ligand from the terrace and desorbs (the metal and its face: Pt on Pt(111); the element that it takes: O; its other ligands, which are O atoms: 0; the atoms of that element on the cell's terrace: 1)", "what_changes": "the atoms of that element that it already has", "here": 0}], "method": {"slab": "The slab was cut from the bulk crystal, with 4 atomic layers. The lowest 2 are held at the bulk's places. For this record DFT relaxed all but the 32 held atoms of the slab's 66 (Pt₆₅O), in a periodic cell of 11.10 by 11.10 Å at 120° (1.07 nm²) that is 22.5 Å high.", "dft": "Plane-wave PAW DFT, with a cutoff of 570 eV (around which the plane waves fade out), a 3×3 mesh of k-points centred on Γ, Gaussian smearing of 0.2 eV and a dipole correction. Each gas is one molecule in a box, at the same cutoff. Structures were converged on r²SCAN+rVV10's own forces, to 0.03 eV/Å unless a doubt says otherwise, by our optimiser, in which a learned potential only chooses the next point. Each energy is then a single point with a search for lower electronic states, magnetic ones included. The values in rev-vdW-DF2 and RPBE are such single points on r²SCAN+rVV10's structures, and not those methods' own minima or saddles. RPBE has no dispersion term, so can put a state that dispersion binds, as it does a large adsorbed molecule, far too high.", "search": "Paths were searched with the potential PET-MAD (PET-MAD-S 1.6, learned from r²SCAN without spin), with D3(BJ) added. From 2 choices of reacting atoms it relaxed 95 poses with the bonds half made, tried to climb from 2 of them to saddles, and drove the bonds from 10 other starts, and found 12 paths, repeats included. The choices were of these sorts: with O pulled along the terrace; with O pulled off the terrace. 3 of the lowest paths were then tried in DFT. The record gives the lowest, preferring those without side reactions. Each saddle has a negative curvature in DFT, and was followed down on both sides. A lower path, or another reaction altogether, may exist. Beside those counts, a second search from 22 new starts, with another learned potential, offered DFT one further path. The path leaves out a move of over 1 Å on the terrace. So a learned potential tried 224 hops, turns and uptakes, in search of a whole route, with any minima that the terrace's symmetry or an exchange of like atoms relates taken as one. DFT sized 1 route, by a few steps of relaxation at new minima, and across the proposed modes of new saddles.", "zero_point_terms": "They are harmonic, from the vibrations of 7 atoms at and around the reacting bonds, with all the others held.", "warnings": "The optimiser's points go through the program's interface for dynamics, which can warn of a trajectory's energy whenever the search jumps to an unrelated structure. A real change of electronic state at a given structure shows against its single point, and is then listed as a doubt."}, "known_errors": ["This sort of step hasn't been checked against measurements. In a related check of 14 measured bonds of H, O, Cl and I atoms to metals, r²SCAN+rVV10 overbound by a mean 12% (28% in the four with a halogen), where RPBE erred by 5%.", "In 25 such steps whose site and path were searched again, from other seeds and harder, the barrier moved by a mean 0.09 eV (16%). It fell by 0.1 to 0.2 eV in four, and rose by 0.1 to 0.5 eV in six. ", "Energies are electronic ones, extrapolated to no smearing, with no zero-point, thermal or entropy terms and no spin–orbit coupling. They hold for this slab and coverage, and the slab's size wasn't varied for this case.", "The adatom stands for one that a step edge, an ion or earlier etching has supplied, and the cost of making it isn't included. Real metals often etch through a thicker reacted layer, or as dimers and trimers, which weren't calculated."], "doubts": ["The leaving molecule has an open shell, for which semilocal DFT without spin–orbit coupling is less sure. That bears only on the energies to the gas.", "Some of these results are doubtful; see the notes after them."], "reacting_bonds": {"mechanism_searched": "The adatom binds one more O, which may also stay bound to the terrace. The path ends at the adsorbed PtO, if that has a minimum, and the desorption is then given only as an energy.", "bonds_to_form": ["Pt65–O66"], "bonds_free_to_break_or_stay": ["Pt49–O66", "Pt54–O66", "Pt50–O66"]}, "outcome": "One saddle was found on the path. The step's largest rise is from the surface before the step to the products apart. The path's end is barely a minimum, and would hardly last. The barrier counts from before a move of 2.7 Å to the path's start, whose own saddle wasn't located. At the path's end the new ligand is on 2 terrace atoms.", "values": [{"quantity": "barrier", "definition": "The energy of the saddle less that of the surface before the step. The path itself starts 0.19 eV above the latter, and no saddle between those two was converged.", "eV": {"r²SCAN+rVV10": 0.78, "rev-vdW-DF2": 0.68, "RPBE": 0.68}, "agreement": "The slab's 2 methods with dispersion span 0.10 eV, or 13% of r²SCAN+rVV10's value.", "zero_point_term_to_add_eV": {"r²SCAN+rVV10": -0.03}}, {"quantity": "reverse barrier", "definition": "The energy of the saddle less that of the path's end.", "eV": {"r²SCAN+rVV10": 0.02, "rev-vdW-DF2": 0.05, "RPBE": 0.06}, "agreement": "The slab's 2 methods with dispersion span 0.03 eV.", "zero_point_term_to_add_eV": {"r²SCAN+rVV10": -0.01}}, {"quantity": "largest rise", "definition": "Each method's own largest rise from one state to a later one, between the reactants and the products, among the states that it calculated. In r²SCAN+rVV10 it's from the surface before the step to the products apart.", "eV": {"r²SCAN+rVV10": 4.17, "rev-vdW-DF2": 3.73, "RPBE": 2.52}, "agreement": "The slab's 2 methods with dispersion span 0.44 eV, or 11% of r²SCAN+rVV10's value.", "zero_point_term_to_add_eV": {"r²SCAN+rVV10": -0.05}}, {"quantity": "reaction energy", "definition": "The energy of the products apart less that of the surface before the step. It's negative where the step releases energy. The surface after was relaxed from this path's end, and may not be in its lowest form.", "eV": {"r²SCAN+rVV10": 4.17, "rev-vdW-DF2": 3.73, "RPBE": 2.52}, "agreement": "The slab's 2 methods with dispersion agree on the sign, and span 0.44 eV, or 11% of r²SCAN+rVV10's value. RPBE, without dispersion, has the same sign as r²SCAN+rVV10.", "zero_point_term_to_add_eV": {"r²SCAN+rVV10": -0.05}}, {"quantity": "reaction energy before anything leaves", "definition": "The energy of the path's end less that of the surface before the step. The path's end may not be the adsorbed product's lowest form.", "eV": {"r²SCAN+rVV10": 0.76, "rev-vdW-DF2": 0.63, "RPBE": 0.63}, "agreement": "The slab's 2 methods with dispersion agree on the sign, and span 0.13 eV, or 17% of r²SCAN+rVV10's value. RPBE, without dispersion, has the same sign as r²SCAN+rVV10.", "zero_point_term_to_add_eV": {"r²SCAN+rVV10": -0.02}}, {"quantity": "desorption energy of what leaves", "definition": "The energy of the products apart less that of the path's end. It includes the surface's relaxation afterwards, and no barrier to it was searched for. The path's end may not be the adsorbed product's lowest form.", "eV": {"r²SCAN+rVV10": 3.41, "rev-vdW-DF2": 3.1, "RPBE": 1.89}, "agreement": "The slab's 2 methods with dispersion agree on the sign, and span 0.31 eV, or 9% of r²SCAN+rVV10's value. RPBE, without dispersion, has the same sign as r²SCAN+rVV10.", "zero_point_term_to_add_eV": {"r²SCAN+rVV10": -0.02}}, {"quantity": "reaction energy to the lowest adsorbed product found", "definition": "The energy of the lowest adsorbed product found, less that of the surface before the step. It came from a later check, which compared the minima that DFT had already met with any new ones that a learned potential proposed and DFT relaxed. No path to it is given. In it the adatom is on 3 terrace atoms, and has O at 1.73 Å (clear of the terrace).", "eV": {"r²SCAN+rVV10": 0.04, "rev-vdW-DF2": -0.25, "RPBE": -0.61}, "agreement": "The slab's 2 methods with dispersion disagree on the sign, and span 0.29 eV. RPBE, without dispersion, has the opposite sign to r²SCAN+rVV10."}, {"quantity": "desorption energy from the lowest adsorbed product found", "definition": "The energy of the products apart less that of this adsorbed product. No barrier to it was searched for.", "eV": {"r²SCAN+rVV10": 4.13, "rev-vdW-DF2": 3.98, "RPBE": 3.13}, "agreement": "The slab's 2 methods with dispersion agree on the sign, and span 0.15 eV, or 4% of r²SCAN+rVV10's value. RPBE, without dispersion, has the same sign as r²SCAN+rVV10."}], "rate_constants": {"about": "log₁₀ of rates in s⁻¹ over one saddle at one site, by harmonic transition-state theory. Each takes its method's energies, and r²SCAN+rVV10's quantum vibrations of the atoms that the zero-point terms cover, with those under 50 cm⁻¹ raised to that. The spread is that of the methods with dispersion. It isn't the whole error, since tunnelling, other paths, anharmonic motion and the other atoms' entropy are left out. None is given where a barrier is too low for the theory, or from a molecule that the method binds by under 3kT. They haven't been checked against measurements, and aren't rates of growth or etching.", "tables": [{"of": "From the surface before the step over the saddle. The products lie above this saddle, so the whole step can be far slower.", "rates": [{"celsius": 25, "log10_per_second": {"r²SCAN+rVV10": 0.1, "rev-vdW-DF2": 1.8, "RPBE": 1.7}, "spread_in_decades": 1.7}, {"celsius": 250, "log10_per_second": {"r²SCAN+rVV10": 5.7, "rev-vdW-DF2": 6.7, "RPBE": 6.7}, "spread_in_decades": 1.0}, {"celsius": 600, "log10_per_second": {"r²SCAN+rVV10": 8.7, "rev-vdW-DF2": 9.3, "RPBE": 9.3}, "spread_in_decades": 0.6}]}, {"of": "Backwards from the path's end over the saddle.", "rates": [{"celsius": 25, "log10_per_second": {"r²SCAN+rVV10": null, "rev-vdW-DF2": 11.7, "RPBE": 11.5}}, {"celsius": 250, "log10_per_second": {"r²SCAN+rVV10": null, "rev-vdW-DF2": 12.0, "RPBE": 11.9}}, {"celsius": 600, "log10_per_second": {"r²SCAN+rVV10": null, "rev-vdW-DF2": 12.2, "RPBE": 12.1}}]}]}, "states": {"about": "All of these are r²SCAN+rVV10's, unless a key names another method. An atom's number is its place in the cell, and a bonded neighbour is any atom within about 1.3 times the sum of the covalent radii, which at a saddle can be a mere contact. Energies count from the surface before the step, with any arriving gas far away. An imaginary wavenumber is from DFT's curvature along a direction that the optimiser's model gave, so its size is a lower limit. Atoms' moments are Hirshfeld's. Where a molecule has no bound empty level, its LUMO is a state of its box. A d band's centre is taken from 10 eV below the Fermi level to 5 eV above. The dipole is the whole cell's, and is positive where its positive end is on top.", "in_order": [{"state": "the surface before the step", "is": "a minimum", "energy_eV": 0.0, "lengths_Å": {"Pt65–O66": 4.88, "Pt49–O66": 4.39, "Pt54–O66": 2.03, "Pt50–O66": 3.46}, "bonded_neighbours_Å": {"Pt49": "10 Pt at 2.54 to 3.04", "Pt50": "9 Pt at 2.70 to 2.84", "Pt54": "O66 2.03, 9 Pt at 2.69 to 2.95", "Pt65": "Pt52 2.53, Pt49 2.54, Pt53 2.54", "O66": "Pt55 2.03, Pt59 2.03, Pt54 2.03"}, "bader_charges_e": {"Pt49": -0.01, "Pt50": -0.04, "Pt54": 0.21, "Pt65": -0.03, "O66": -0.75}, "work_function_eV": 5.43, "d_band_centres_from_the_fermi_level_eV": {"Pt49": -2.78, "Pt50": -2.53, "Pt54": -2.74, "Pt65": -1.9}, "dipole_e_Å": 0.22}, {"state": "the path's start", "is": "a minimum", "energy_eV": 0.19, "lengths_Å": {"Pt65–O66": 3.17, "Pt49–O66": 2.04, "Pt54–O66": 2.03, "Pt50–O66": 2.01}, "other_bonds_since_the_reactants": "Pt55–O66 and Pt59–O66 parted"}, {"state": "the saddle", "is": "a saddle", "energy_eV": 0.78, "lengths_Å": {"Pt65–O66": 2.24, "Pt49–O66": 2.04, "Pt54–O66": 2.04, "Pt50–O66": 2.71}, "angles_deg": {"Pt49–O66–Pt65": 73, "Pt54–O66–Pt65": 112, "Pt50–O66–Pt65": 143}, "imaginary_wavenumber_per_cm": 153, "bonded_neighbours_Å": {"Pt49": "O66 2.04, 9 Pt at 2.55 to 2.99", "Pt50": "9 Pt at 2.66 to 2.97", "Pt54": "O66 2.04, 9 Pt at 2.73 to 2.97", "Pt65": "O66 2.24, Pt53 2.54, Pt49 2.55, Pt52 2.55", "O66": "Pt49 2.04, Pt54 2.04, Pt65 2.24"}, "bader_charges_e": {"Pt49": 0.22, "Pt50": 0.01, "Pt54": 0.21, "Pt65": 0.16, "O66": -0.74}, "work_function_eV": 5.49, "dipole_e_Å": 0.19, "other_bonds_since_the_reactants": "Pt55–O66 and Pt59–O66 parted"}, {"state": "the path's end", "is": "a minimum", "energy_eV": 0.76, "lengths_Å": {"Pt65–O66": 2.01, "Pt49–O66": 2.08, "Pt54–O66": 2.1, "Pt50–O66": 2.97}, "bonded_neighbours_Å": {"Pt49": "O66 2.08, 9 Pt at 2.61 to 2.96", "Pt50": "9 Pt at 2.67 to 2.94", "Pt54": "O66 2.10, 9 Pt at 2.76 to 2.94", "Pt65": "O66 2.01, Pt53 2.53, Pt52 2.59, Pt49 2.61", "O66": "Pt65 2.01, Pt49 2.08, Pt54 2.10"}, "bader_charges_e": {"Pt49": 0.18, "Pt50": -0.02, "Pt54": 0.18, "Pt65": 0.26, "O66": -0.73}, "work_function_eV": 5.5, "dipole_e_Å": 0.18, "other_bonds_since_the_reactants": "Pt55–O66 and Pt59–O66 parted"}, {"state": "the surface after the step", "is": "a minimum", "bonded_neighbours_Å": {"Pt49": "9 Pt at 2.78 to 2.79", "Pt50": "9 Pt at 2.78 to 2.79", "Pt54": "9 Pt at 2.78 to 2.79"}, "bader_charges_e": {"Pt49": -0.05, "Pt50": -0.05, "Pt54": -0.05}, "work_function_eV": 5.82, "dipole_e_Å": 0.0}, {"state": "the leaving gas", "is": "a molecule of PtO", "lengths_Å": {"Pt65–O66": 1.71}, "bonded_neighbours_Å": {"Pt65": "O66 1.71", "O66": "Pt65 1.71"}, "bader_charges_e": {"Pt65": 0.44, "O66": -0.44}, "moments_muB": {"molecule": 2.0, "Pt65": 1.14, "O66": 0.86}, "homo_lumo_gap_eV": {"r²SCAN+rVV10": 1.79}}]}, "structures": {"about": "Positions in Å of the reacting groups and the atoms that hold them, with the vacuum along +z. The minima and saddles are r²SCAN+rVV10's. The slab is periodic in its plane, so two bonded atoms may be printed a cell apart.", "the path's start": "Pt49 -0.10 6.32 12.90; Pt50 -1.52 8.90 12.83; Pt52 1.36 3.85 12.77; Pt53 2.90 6.49 12.79; Pt54 1.47 8.89 12.83; Pt65 1.57 5.47 14.69; O66 -0.04 8.09 13.92", "the saddle": "Pt49 -0.16 6.42 12.77; Pt50 -1.48 8.89 12.77; Pt52 1.41 3.87 12.88; Pt53 2.95 6.47 12.74; Pt54 1.48 8.83 12.89; Pt65 1.44 5.73 14.63; O66 0.45 7.69 14.23", "the path's end": "Pt49 -0.14 6.41 12.77; Pt50 -1.47 8.88 12.75; Pt52 1.40 3.89 12.88; Pt53 2.98 6.45 12.71; Pt54 1.47 8.78 12.91; Pt65 1.54 5.75 14.66; O66 0.62 7.52 14.36"}, "notes_on_the_results": {"doubts": ["The program warned of the electronic state or energy of the lowest adsorbed product (unconfirmed nonmagnetic state).", "The program warned of the electronic state or energy of the surface before the step (unconfirmed nonmagnetic state).", "The program warned of the electronic state or energy of the path's start (unconfirmed nonmagnetic state).", "The program warned of the electronic state or energy of the saddle (unconfirmed nonmagnetic state).", "The program warned of the electronic state or energy of the path's end (unconfirmed nonmagnetic state).", "The program warned of the electronic state or energy of the surface after the step (unconfirmed nonmagnetic state)."]}, "run_times": ["search for an adatom's site with the learned potential PET-MAD and D3(BJ), 2 runs (66 atoms): 342 to 495 s each on 16 vCPUs (AMD EPYC).", "r²SCAN+rVV10 relaxation, with the learned potential PET-MAD choosing the steps, 10 runs (64 to 66 atoms): 127 to 659 s each on 16 vCPUs (AMD EPYC, Intel Xeon).", "r²SCAN+rVV10 single point, with a search for lower electronic states, 13 runs (64 to 66 atoms): 1,321 to 3,331 s each on 16 vCPUs (AMD EPYC, AMD EPYC 9755, Intel Xeon, Intel Xeon 6975P-C).", "r²SCAN+rVV10 relaxations of a molecule in the DFT code, from several shapes and spins (2 atoms): 394 s on 8 vCPUs (AMD EPYC).", "search for the step's paths with the learned potential PET-MAD and D3(BJ) (66 atoms): 290 s on 16 vCPUs (AMD EPYC).", "starts for a second search with the learned potential PET-MAD and D3(BJ) (66 atoms): 179 s on 8 vCPUs (AMD EPYC).", "searches for saddles and their ends with a learned potential, and not DFT, 6 runs (66 atoms): 8 to 70 s each on one shared H100.", "single points on a second search's paths with the learned potential PET-MAD and D3(BJ) (66 atoms): 28 s on 4 vCPUs (AMD EPYC).", "r²SCAN+rVV10 search for saddles and their ends in the DFT code, with the learned potential PET-MAD choosing the steps (66 atoms): 1,713 s on 16 vCPUs (AMD EPYC).", "r²SCAN+rVV10 relaxation of a molecule in the DFT code, with the learned potential PET-MAD choosing the steps, 2 runs (2 atoms): 55 to 79 s each on 8 vCPUs (AMD EPYC).", "r²SCAN+rVV10 single point of a molecule in the DFT code, with a search for lower electronic states, 2 runs (2 atoms): 52 s each on 8 vCPUs (AMD EPYC).", "rev-vdW-DF2 single point of a molecule in the DFT code, with a search for lower electronic states (2 atoms): 47 s on 8 vCPUs (AMD EPYC).", "RPBE single point of a molecule in the DFT code, with a search for lower electronic states (2 atoms): 29 s on 8 vCPUs (AMD EPYC).", "rev-vdW-DF2 single point, with a search for lower electronic states, 2 runs (66 atoms): 732 to 795 s each on 16 vCPUs (AMD EPYC 9755).", "RPBE single point, with a search for lower electronic states, 2 runs (66 atoms): 664 to 671 s each on 16 vCPUs (AMD EPYC 9755).", "rev-vdW-DF2 single points on 3 structures in the DFT code, with a search for lower electronic states (66 atoms): 1,178 s on 16 vCPUs (AMD EPYC).", "RPBE single points on 3 structures in the DFT code, with a search for lower electronic states (66 atoms): 2,887 s on 16 vCPUs (Intel Xeon).", "r²SCAN+rVV10 force constants by finite differences in the DFT code, 4 runs (64 to 66 atoms): 1,190 to 3,374 s each on 16 vCPUs (AMD EPYC, AMD EPYC 9755, Intel Xeon).", "r²SCAN+rVV10 force constants by finite differences in the DFT code (2 atoms): 126 s on 8 vCPUs (AMD EPYC).", "relaxations with a learned potential, and not DFT (66 atoms): 1 s on one shared H100.", "r²SCAN+rVV10 rough relaxation of a proposed minimum in the DFT code, with the learned potential PET-MAD choosing the steps (66 atoms): 199 s on 16 vCPUs (AMD EPYC 9755).", "r²SCAN+rVV10 rough relaxation of a proposed saddle across its mode in the DFT code, with the learned potential PET-MAD choosing the steps (66 atoms): 200 s on 16 vCPUs (AMD EPYC 9755)."]}